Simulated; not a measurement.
{"formula": "RbVWO6", "space_group": "P312", "property": "electric field gradients and quadrupole couplings", "method": {"name": "r²SCAN", "program": "dft", "known_error": "In our tests on 74 crystals, 83 quadrupole couplings of various elements lay typically 10% from the measured ones, and within 25% four times in five, though small ones can be far off."}, "notes": ["The gradients are for atoms at rest. Vzz is the tensor's principal value of largest size. A coupling is the size of eQVzz/h, for the isotope's tabulated quadrupole moment Q (Stone, IAEA, INDC(NDS)-0833, 2021).", "Spin–orbit coupling is left out, which can move the gradients at and beside W. In our tests it moved some heavy elements' by next to nothing, and Bi's in Bi₂Se₃ by over half.", "We haven't compared a gradient at W with measurement, so the known error doesn't cover it.", "The remaining notes are on the crystal's structure and ground state.", "In our tests on thirteen oxides of pentavalent V, the gap in r²SCAN was from 13% narrower than the measured one to 30% wider, and more often wider."], "values": {"sites": {"Rb": {"Vzz_1e21_V_per_m2": -3.02, "asymmetry": 0.0, "isotope": "87Rb", "quadrupole_coupling_size_MHz": 9.74, "highest_NQR_line_MHz": 4.87}, "V": {"Vzz_1e21_V_per_m2": -3.59, "asymmetry": 0.0, "Vzz_axis": "along c", "isotope": "51V", "quadrupole_coupling_size_MHz": 4.51, "highest_NQR_line_MHz": 0.967}, "W": {"Vzz_1e21_V_per_m2": -13.0, "asymmetry": 0.0}, "O": {"Vzz_1e21_V_per_m2": -1.81, "asymmetry": 0.28, "isotope": "17O", "quadrupole_coupling_size_MHz": 1.12, "highest_NQR_line_MHz": 0.33}}}, "structure": {"cell": {"a": 5.109, "c": 6.218}, "sites": [["Rb", "1a", 0, 0, 0], ["V", "1d", "1/3", "2/3", 0.5], ["W", "1f", "2/3", "1/3", 0.5], ["O", "6l", 0.0059, 0.416, 0.6769]], "relaxed_in": "r²SCAN", "starting_structure": "a calculated one from the Alexandria database"}, "ground_state": {"method": "r²SCAN", "program": "dft", "energy_above_hull_meV_per_atom": 100, "magnetic_order": "none"}, "notes_on_the_results": {"notes": ["By Löwdin's projections, V's d orbitals hold 3.13 electrons, and dxy + dx²−y² − (dxz + dyz)/2 − dz² is +0.05, with z along the axis of Vzz. These counts move charge from anions to cations, so they compare only between sites with like neighbours, and to about 0.03 electron. A positive imbalance makes Vzz more positive, but uneven p orbitals, which aren't counted, often outweigh it."]}, "run_times": {"this_property": ["r²SCAN single point with electric field gradients (9 atoms, 294 k-points): 11 s on 4 vCPUs (Intel Xeon).", "r²SCAN single point (9 atoms, 294 k-points): 12 s on 4 vCPUs (Intel Xeon).", "Together these used 92 vCPU-seconds."]}}